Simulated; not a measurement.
{"formula": "MgMnTe2", "space_group": "P-4m2", "property": "band gap", "method": {"name": "HSE06, without phonons or spin–orbit coupling, but for the values that name the coupling", "program": "dft", "known_error": "In our tests on eight chalcogenides of divalent manganese, HSE06 missed the measured gap by 0.3 eV on average, and was about 1 eV too narrow in the one oxide."}, "notes": ["Whether the gap is direct is judged in the zone of the magnetic cell, which is twice as large as the crystal's primitive cell and folds its bands.", "Excitations within a partly filled d shell can absorb light far below this gap.", "That is with the moments along c, and is only an estimate, since a magnet's band edges may be other states in the two methods.", "The remaining notes are on the crystal's structure and ground state.", "r²SCAN+rVV10 can choose the wrong magnetic order, or give one to a crystal that really has none."], "values": {"band_gap_eV": 3.23, "gap_type": "direct", "least_direct_gap_eV": 3.23, "band_gap_with_spin_orbit_eV": 3.05}, "structure": {"cell": {"a": 4.495, "c": 6.363}, "sites": [["Mg", "1a", 0, 0, 0], ["Mn", "1c", 0.5, 0.5, 0.5], ["Te", "2g", 0, 0.5, 0.2576]], "relaxed_in": "r²SCAN+rVV10", "starting_structure": "a calculated one from the Materials Project"}, "ground_state": {"method": "r²SCAN+rVV10", "program": "dft", "energy_above_hull_meV_per_atom": 19, "band_gap_eV": 2.5, "band_gap_with_spin_orbit_eV": 2.32, "magnetic_order": "antiferromagnetic"}, "notes_on_the_results": {"notes": ["The gap with spin–orbit coupling is HSE06's, less the 0.18 eV that the coupling takes from the gap in r²SCAN+rVV10 on this structure."]}, "run_times": {"this_property": ["HSE06 single point with band energies (8 atoms, 32 k-points, bands at 5 k-points, spin-polarised): 47 s on 16 vCPUs (AMD EPYC)."]}}